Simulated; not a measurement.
{"formula": "Y3MnGa12", "space_group": "P4/mmm", "property": "magnetocrystalline anisotropy and orbital moments", "method": {"name": "r²SCAN with spin–orbit coupling, in the projected form, by second variation, summed by tetrahedra", "program": "dft", "known_error": "On 20 ferromagnetic metals in our tests, given their measured structures and orders, it had the measured easy direction for 16 and the anisotropy constant within a factor of two for 10, but another order can reverse its sign. r²SCAN has no unique form for spins that can tilt. On 60 random magnets with small cells, in the DFT code but with smearing, older PAW data and coarser k-meshes, the spin–orbit part in its multicollinear form, which we trust less, differed from the projected form's by a median of 21%, and had the other sign for 6. In the projected form, second variation came within 10% of self-consistent runs for 56 of the 58 of those that had both."}, "notes": ["The anisotropy is for 0 K, and includes the dipolar energy. We haven't tested the orbital moments against measurements.", "The remaining notes are on the crystal's structure and ground state.", "r²SCAN can give a metal moments that are too large, or that the real one lacks, and can choose the wrong order."], "structure": {"cell": {"a": 4.191, "c": 16.671}, "sites": [["Y", "1a", 0, 0, 0], ["Y", "2g", 0, 0, 0.2606], ["Mn", "1b", 0, 0, 0.5], ["Ga", "1c", 0.5, 0.5, 0], ["Ga", "1d", 0.5, 0.5, 0.5], ["Ga", "2h", 0.5, 0.5, 0.2489], ["Ga", "4i", 0, 0.5, 0.1297], ["Ga", "4i", 0, 0.5, 0.3914]], "relaxed_in": "r²SCAN", "starting_structure": "a calculated one from the Alexandria database"}, "values": {"anisotropy_constant_MJ_per_m3": -0.0094, "anisotropy_energy_meV_per_magnetic_atom": -0.017, "easy_plane_at_right_angles_to": "c", "direction_is_clear_of_the_k_point_error": true, "spin_magnetisation_T": 0.15, "orbital_moments_μB": {"spins along c": {"Mn": 0.019}, "spins along a": {"Mn": 0.02}}}, "ground_state": {"method": "r²SCAN", "program": "dft", "energy_above_hull_meV_per_atom": 73, "magnetic_order": "ferromagnetic"}, "notes_on_the_results": {"notes": ["Spin–orbit coupling is added to the collinear state by second variation. In r²SCAN the spin moments within atomic spheres are Mn 3.82 μB.", "The spins lie in the plane at right angles to c. Along c they cost 0.0172 meV per magnetic atom more, so K = −0.0094 MJ/m³, to within about 0.0045 from the k-points and how they are summed.", "In meV per magnetic atom, the energy along a less that along c is made of +0.034 from spin–orbit coupling in second variation with smearing, +0.004 from removing the smearing and −0.055 from the dipolar fields between the atoms (without a sample's shape). Half the change in each element's spin–orbit energy is Y −0.024, Mn −0.009, Ga +0.067. That splits what two elements cause together equally between them, and would add up to the first part if second order were exact.", "Orbital moments are means over a site's atoms, projected on orthogonalised (Löwdin) atomic orbitals, in second variation, and positive where parallel to the atom's spin.", "The anisotropy field 2|K|/M would be 0.160 T, but no field, magnetic hardness or energy product is given as a value where μ₀M is under 0.2 T.", "The dipolar part is summed over the spin density of the run without spin–orbit coupling. It leaves out each atom's field on itself, taking an atom to be all the points that lie nearest to it. With touching spheres as the atoms, it would be −0.056 meV per magnetic atom, in place of −0.055.", "In its projected form, r²SCAN sees the spin density only along the direction that is being tested, so a tilt of the spins away from that direction has no exchange field.", "The finest k-mesh has 1,944 points. The directions' energies are summed on it by tetrahedra, which have no smearing but converge more slowly with the k-mesh. The density, the spin and orbital moments and the elements' shares have a Gaussian smearing of 0.1 eV. The PAW data and the cutoff, of 528 eV, are the defaults of the DFT code."]}, "run_times": {"this_property": ["r²SCAN single point (16 atoms, 243 k-points, spin-polarised): 24 s on 8 vCPUs (Intel Xeon).", "NumPy and SciPy, dipolar sum over the spin density: 8 s on 8 vCPUs (Intel Xeon).", "r²SCAN single point with force-theorem magnetic anisotropy, continued from the converged state (16 atoms, 243 k-points, 1,944-point k-mesh for the non-self-consistent bands, spin-polarised): 4.2 min on 8 vCPUs (Intel Xeon).", "Together these used 38 vCPU-minutes."]}}